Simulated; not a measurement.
{"formula": "CdSe", "space_group": "P6_3mc", "property": "the elastic constants, and the bulk, shear and Young's moduli", "method": {"name": "small strains, starting from the crystal as relaxed in rVV10", "program": "VASP 6.6.1", "run_in": "rVV10", "as_run": ["VASP strained the relaxed crystal, in rVV10."], "in_general": "The cell is strained slightly along each independent direction, its atoms are relaxed, and the elastic constants are read from the stresses, in the ground state's own method and magnetic order. The moduli are Hill's means for a dense polycrystal at 0 K. They say how a perfect crystal gives at first, and nothing of when it yields or breaks. Our DFT code, VASP or ABINIT gives the forces and stresses, and our own scripts fit the constants to them. Outside our DFT code they also relax the atoms, and they correct VASP's stress for its cutoff."}, "notes": ["VASP strained the relaxed crystal, in rVV10."], "structure": {"cell": {"a": 4.393, "c": 7.186}, "sites": [["Cd", "2b", "1/3", "2/3", 0], ["Se", "2b", "1/3", "2/3", 0.375]], "relaxed_in": "rVV10", "starting_structure": "a measured one from the Crystallography Open Database"}, "values": {"bulk_modulus_in_GPa": 46, "shear_modulus_in_GPa": 13, "Young's_modulus_in_GPa": 35}, "notes_on_the_results": {"notes": ["Elastic constants in GPa (atoms relaxed under strains of about 1%, x along a and y in the plane of a and b): C₁₁ = 63.8, C₁₂ = 39.8, C₁₃ = 33.5, C₃₃ = 73.4, C₄₄ = 10.8.", "A polycrystal, by Hill's mean: bulk modulus 46.1 GPa, shear modulus 12.7 GPa, Young's modulus 34.9 GPa, Poisson's ratio 0.37."]}, "run_times": {"this_calculation": ["The learned potential PET-OMat, finite-difference Hessian to precondition DFT's relaxation, 4 runs (4 atoms): 9 to 10 s each on 4 vCPUs (AMD EPYC), summing to 39 s.", "VASP, rVV10 relaxation in a fixed cell for the elastic constants, 4 runs (4 atoms, 3,179 k-points): from 2.2 min (2 steps) to 9.1 min (3 steps) on 16 vCPUs (AMD EPYC), summing to 23 min.", "Together these used 6.2 vCPU-hours."]}}